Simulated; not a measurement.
{"formula": "Sc2Ti2CSb2", "space_group": "I4/mmm", "property": "relaxed structure and formation energy", "method": {"name": "r²SCAN", "program": "dft", "known_error": "On compounds other than oxides and halides in our tests, it missed measured formation enthalpies by 0.06 eV per atom and volumes by 1.6% on average. Its competing phases and elements may have used any of our builds. Put on one zero, their energies agreed within 0.13 meV per atom in nine of ten, but about one magnetic run in fifty ended in another state."}, "notes": ["A learned potential took the relaxation's first steps, and DFT finished it. No distortion of lower symmetry was looked for, except any that an order of spins or orbitals brings, so the crystal may be unstable against one.", "The values with spin–orbit coupling rest on a further run, with no atom moved and the spins started along c. All the others leave it out.", "The hull is built from a list of measured and predicted phases of these elements, in the same method. Most of those were relaxed by a learned potential and then loosely by DFT, which in a few left the potential's cell as it was.", "In our tests the cohesive energies of 22 transition metals missed by 0.4 eV per atom on average, and a compound carries its elements' errors in proportion.", "The states at the Fermi level are averaged over about 0.1 eV.", "Our list of phases has no other structure of this formula, so none was compared."], "caution": "Some of these results are doubtful; see the notes after them.", "structure": {"cell": {"a": 4.225, "c": 14.705}, "sites": [["Sc", "4e", 0, 0, 0.1567], ["Ti", "4c", 0, 0.5, 0], ["C", "2a", 0, 0, 0], ["Sb", "4e", 0, 0, 0.3586]], "relaxed_in": "r²SCAN", "before_relaxation": {"source": "a calculated one from the Alexandria database", "space_group": "I4/mmm", "cell": {"a": 4.22, "c": 14.767}, "sites": [["Sc", "4e", 0, 0, 0.1572], ["Ti", "4c", 0, 0.5, 0], ["C", "2a", 0, 0, 0], ["Sb", "4e", 0, 0, 0.3588]]}}, "values": {"formation_energy_eV_per_atom": -0.925, "energy_above_hull_meV_per_atom": 52, "cohesive_energy_eV_per_atom": 5.23, "band_gap_eV": 0.0, "states_at_fermi_level_per_eV_per_atom": 0.55, "unenhanced_sommerfeld_coefficient_mJ_per_K2_per_mol_of_atoms": 1.3, "density_g_per_cm3": 5.58, "volume_Å3_per_atom": 18.75, "magnetic_order": "antiferromagnetic", "kind_of_order_is_decided_in_this_method": true, "net_moment_μB_per_formula_unit": 0.0, "formation_energy_with_spin_orbit_eV_per_atom": -0.925, "band_gap_with_spin_orbit_eV": 0.0, "states_at_fermi_level_with_spin_orbit_per_eV_per_atom": 0.55, "dimensions_of_bonding": 3, "is_polar": false, "nearest_neighbours_Å": {"Ti–C": 2.11, "Sc–C": 2.3, "Ti–Sb": 2.96}, "neighbours": {"Sc": "1 C at 2.30 Å, 5 Sb (1 at 2.97 and 4 at 3.00 Å) and 4 Ti at 3.13 Å", "Ti": "2 C at 2.11 Å (180° apart), 4 Sb at 2.96 Å, 4 Ti at 2.99 Å and 4 Sc at 3.13 Å", "C": "4 Ti at 2.11 Å and 2 Sc at 2.30 Å [CTi₄Sc₂ octahedron]", "Sb": "4 Ti at 2.96 Å and 5 Sc (1 at 2.97 and 4 at 3.00 Å)"}, "lowest_mixture_of_other_formulas": [{"formula": "ScSb", "space_group": "Fm-3m", "share_of_atoms": 0.429, "formation_energy_eV_per_atom": -1.121, "structure_is_from": "the Materials Project"}, {"formula": "Ti3C2", "space_group": "Fddd", "share_of_atoms": 0.357, "formation_energy_eV_per_atom": -0.903, "structure_is_from": "Alexandria"}, {"formula": "ScTiSb", "space_group": "P4/nmm", "share_of_atoms": 0.214, "formation_energy_eV_per_atom": -0.815, "structure_is_from": "Alexandria"}], "energy_above_that_mixture_meV_per_atom": 52}, "notes_on_the_results": {"notes": ["The formation energy is relative to hcp Sc (ferromagnetic in r²SCAN, unlike the real metal; the moments lower that metal by about 40 meV per Sc atom), ω-Ti (lower in r²SCAN than its usual form), graphite and rhombohedral Sb.", "Only some starts reach its moments, and DFT often gives such a metal moments that the real one lacks, so this one's may not be real."]}, "run_times": {"relaxation_and_ground_state": ["The learned potential PET-MAD, first guess at the structure, which DFT may not use (7 atoms): 15 s on 4 vCPUs (AMD EPYC).", "r²SCAN single point, 10 runs: from 7 s (7 atoms, 243 k-points, light settings) to 26 s (14 atoms, 144 k-points, spin-polarised, light settings) on 4 vCPUs (AMD EPYC), summing to 2.3 min.", "r²SCAN single point, 5 runs (spin-polarised): from 7 s (14 atoms, 144 k-points, light settings) to 31 s (14 atoms, 400 k-points) on 16 vCPUs (AMD EPYC), summing to 99 s.", "r²SCAN relaxation (7 atoms, 400 k-points, 4 steps): 16 s on 4 vCPUs (AMD EPYC).", "r²SCAN relaxation (14 atoms, 160 k-points, spin-polarised, 5 steps): 27 s on 16 vCPUs (AMD EPYC).", "r²SCAN single point with band energies (14 atoms, 400 k-points, bands at 166 k-points, spin-polarised): 75 s on 16 vCPUs (AMD EPYC).", "r²SCAN single point with density of states (14 atoms, 90 k-points, 720-point k-mesh for the density of states, spin-polarised): 26 s on 16 vCPUs (AMD EPYC).", "r²SCAN+SOC single point with density of states (14 atoms, 90 k-points, 720-point k-mesh for the density of states): 75 s on 16 vCPUs (AMD EPYC).", "Together these used 92 vCPU-minutes."]}}